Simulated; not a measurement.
{"material": "amorphous Ge₂₄Se₂₉Te₂₇S₂₀", "family": "selector and phase-change alloys", "design": {"base": "Ge", "second": "Te", "second_percent": 27, "third": "S", "third_percent": 20, "fourth": "Se", "fourth_percent": 29}, "nominal_atomic_percent": {"Ge": 24.0, "S": 20.0, "Se": 29.0, "Te": 27.0}, "method": "A learned potential (a NEP) cooled 6 melts of about 100 atoms (starting temperature 1200 K) at 0.7 K/ps, under 0.3 GPa, and another, PET-MAD, annealed them. r²SCAN+rVV10 then relaxed each glass's atoms and volume at 0 K. The melts were cooled under a load, which was chosen to bring six trial glasses near their measured densities. So fast a quench leaves more disorder than a real glass has, and the composition may really crystallise or unmix. VASP then calculated the cells in r²SCAN+rVV10 at one k-point, without spin. A cell counts as relaxed if no force is over 0.15 eV/Å. A learned potential proposes how the ions follow a strain or a field, and directions in which it slides are pinned. That can leave one cell's modulus a fifth too high. The moduli are Voigt's averages, an upper bound. Neighbours are counted within 0.4 Å of the sum of their covalent radii but not across four-membered rings, and their means are over the atoms. The mean bond length averages each kind of bond's median. The formation energy is from the elements' crystals and molecules, whose runs had their own cutoff and k-meshes, with no correction. The electrons' responses are plain r²SCAN's. The spectrum is of independent electrons on a finer mesh, with the empty bands raised by HSE06's shift. Tauc's line is fitted where α is 100,000 to 400,000 per cm. The index is at 1550 nm, from that spectrum alone. The index leaves out the defects' absorption, below the Tauc gap or under 0.25 eV in r²SCAN. A nearly gapless cell's index can be a fifth from the others'.", "check_against_measurements": {"summary": "Against measurements on chalcogenide films and glasses, this method's mean error, and its root-mean-square error in a change, were: density 3% low and 4% (32 cases, and 1 with no value); Young's modulus 14% low and 20% (32 cases); index 7% high and 11% (18 cases); dielectric constant κ 4% high and 24% (8 cases, and 2 with no value); Tauc gap 22% low and 29% (27 cases). Over amorphous materials of all sorts, they were 1% high and 2% for 50 bond lengths, and 1% high and 13% for 53 coordination numbers. Between like materials the Tauc gap did no better than predicting no change. There were too few cases to judge dielectric constant κ. No formation energy or thermal conductivity was compared.", "properties": {"density": {"bar": "met", "least_change_taken_as_resolved": "10%"}, "Young's modulus": {"bar": "missed, with an error in a change of 20%, against a bar of 13% and 44% for predicting no change", "least_change_taken_as_resolved": "22%"}, "refractive index": {"bar": "missed, with an error in a change of 11%, against a bar of 3.5% and 22% for predicting no change", "least_change_taken_as_resolved": "13%"}, "mean bond length": {"bar": "missed, with an error in a change of 2.7% among films, against a bar of 2% and 22% for predicting no change", "least_change_taken_as_resolved": "4%"}, "mean coordination number": {"bar": "missed, with an error in a change of 13% (15% among films), against a bar of 10% and 69% for predicting no change", "least_change_taken_as_resolved": "17%"}}, "failed": {"Tauc gap, between like materials": "an error in a change of 29%, against a bar of 9% and 24% for predicting no change"}}, "remarks": ["Tauc's line is fitted to the cells' mean r²SCAN spectrum of independent electrons, raised by that much, where α is 100,000 to 400,000 cm⁻¹."], "density_g_per_cm3": {"mean": 4.269, "standard_error": 0.03, "cells": 6}, "youngs_modulus_gpa": {"mean": 17.33, "standard_error": 1.02, "cells": 6}, "refractive_index": {"mean": 2.792, "standard_error": 0.027, "cells": 4}, "static_dielectric_constant": {"mean": 11.037, "standard_error": 0.048, "cells": 2}, "tauc_gap_ev": {"mean": 1.155, "standard_error": 0.034, "cells": 4}, "mean_coordination": {"mean": 2.5, "standard_error": 0.009, "cells": 6}, "mean_bond_length_angstrom": {"mean": 2.425, "standard_error": 0.001, "cells": 6}, "formation_energy_ev_per_atom": {"mean": -0.131, "standard_error": 0.004, "cells": 6}, "reuss_lower_bound_on_youngs_modulus_gpa": 15.78, "neighbours": {"Ge": {"Ge": {"number": 0.028, "median_distance_angstrom": 2.474}, "S": {"number": 1.562, "median_distance_angstrom": 2.242}, "Se": {"number": 1.986, "median_distance_angstrom": 2.38}, "Te": {"number": 0.41, "median_distance_angstrom": 2.614}}, "S": {"Ge": {"number": 1.875, "median_distance_angstrom": 2.242}, "Te": {"number": 0.117, "median_distance_angstrom": 2.435}}, "Se": {"Ge": {"number": 1.644, "median_distance_angstrom": 2.38}, "Se": {"number": 0.034, "median_distance_angstrom": 2.358}, "Te": {"number": 0.31, "median_distance_angstrom": 2.556}}, "Te": {"Ge": {"number": 0.364, "median_distance_angstrom": 2.614}, "S": {"number": 0.086, "median_distance_angstrom": 2.435}, "Se": {"number": 0.333, "median_distance_angstrom": 2.556}, "Te": {"number": 1.296, "median_distance_angstrom": 2.767}}}, "spectrum": {"note": "Near and below the gap it includes the defect states that so fast a quench leaves.", "photon_energy_ev": [0.2, 0.7, 1.2, 1.7, 2.2, 2.7, 3.2, 3.7, 4.2], "epsilon_2": [0.0, 0.232, 0.679, 2.066, 4.132, 5.918, 6.906, 6.841, 6.141]}, "notes_on_the_results": {"remarks": ["Cell 2 gave no response to a field. Its ε∞ was very uneven or far too large, as a level in the gap can make it, and is left out.", "Cell 4 gave no response to a field. The electrons didn't reach self-consistency.", "HSE06's highest filled and lowest empty levels at Γ, which may be a defect's, lie 1.49, 0.60, 0.88, 1.13 eV apart in the cells. It puts the six levels on each side of the gap 0.48 eV further apart, on average, than r²SCAN does.", "The cells' own indices are 2.742, 2.807, 2.755, 2.862, and those cells' mean density is 4.266 g/cm³."]}, "run_times": ["melt and quench on a learned NEP in LAMMPS, and an anneal on PET-MAD-S 1.6, 6 runs (100 atoms): 1,181 to 1,398 s each on 4 vCPUs (AMD EPYC).", "r²SCAN+rVV10 relaxation in VASP, 6 runs (100 atoms): 699 to 1,874 s each on 16 vCPUs (AMD EPYC, Intel Xeon).", "r²SCAN response to a field in VASP, 3 runs (100 atoms): 1,752 to 4,318 s each on 16 vCPUs (AMD EPYC, Intel Xeon).", "r²SCAN+rVV10 force constants in VASP, 3 runs (100 atoms): 894 to 2,289 s each on 16 vCPUs (AMD EPYC).", "r²SCAN+rVV10 elastic constants in VASP, 6 runs (100 atoms): 812 to 1,559 s each on 16 vCPUs (AMD EPYC, Intel Xeon).", "HSE06 levels in VASP, 4 runs (100 atoms): 222 to 351 s each on 16 vCPUs (AMD EPYC, Intel Xeon).", "r²SCAN optical spectrum in VASP, 4 runs (100 atoms): 404 to 1,103 s each on 16 vCPUs (AMD EPYC, Intel Xeon).", "r²SCAN response to a field in VASP, with no result: 17,619 s on 16 vCPUs (AMD EPYC)."]}